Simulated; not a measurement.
{"formula": "YAg3P2S8", "space_group": "C2/c", "property": "electronic permittivity and Born charges", "method": {"name": "HSE06 perturbation theory, with the ions held, on the structure from r²SCAN", "program": "dft", "known_error": "In our tests of HSE06 on 19 crystals without moments, the electronic permittivity was typically 2% from the measured one, and at worst 35% too low."}, "notes": ["Those differ slightly, which adds to the error of any difference between the runs, and can by itself fail a check.", "The indices and the reflectance, at normal incidence, hold well below the gap and above the vibrations, and the polarisability is by Clausius and Mossotti's relation. A single permittivity is a mean over directions, and the single index and the reflectance follow from the mean electronic permittivity. The principal indices are listed lowest first, and the birefringence is their spread.", "Tensors have x along a and y in the plane of a and b, and a Born tensor is that of the atom at its site's listed position, with a row for each direction of the field. An element's sites are numbered in the structure's order.", "The structure's stability wasn't tested in HSE06.", "The remaining notes are on the crystal's structure and ground state.", "r²SCAN puts Cu's and Ag's filled d levels too high, so such a compound's gap is typically 0.6 to 1.1 eV too narrow, and can close."], "caution": "Some of these results are doubtful; see the notes after them.", "values": {"electronic_permittivity": 5.28, "refractive_index": 2.3, "principal_refractive_indices": [2.198, 2.344, 2.346], "birefringence": 0.148, "reflectance_below_the_gap": 0.155, "electronic_polarisability_Å3_per_formula_unit": 43.8, "electronic_permittivity_tensor": [[5.08, 0, -0.32], [0, 5.49, 0], [-0.32, 0, 5.26]], "born_charges_e": [{"site": "Ag1", "mean": 1.01, "tensor": [[0.95, 0, 0.07], [0, 1.18, 0], [-0.16, 0, 0.9]]}, {"site": "Ag2", "mean": 1.25, "tensor": [[1.29, -0.16, 0.05], [-0.12, 1.07, 0.22], [0.02, 0.12, 1.38]]}, {"site": "Y", "mean": 3.45, "tensor": [[2.75, 0, -0.44], [0, 4.22, 0], [-0.85, 0, 3.38]]}, {"site": "P", "mean": 2.53, "tensor": [[2.43, -0.07, -1.07], [-0.24, 3.02, -0.31], [-0.61, 0.22, 2.13]]}, {"site": "S1", "mean": -1.54, "tensor": [[-1.5, -0.05, 0.08], [0.08, -1.5, -0.11], [0, -0.27, -1.62]]}, {"site": "S2", "mean": -1.48, "tensor": [[-1.1, 0.35, 0.37], [0.38, -2.24, -0.12], [0.35, -0.31, -1.1]]}, {"site": "S3", "mean": -1.49, "tensor": [[-1.36, 0.3, 0.75], [0.32, -1.46, 0.02], [0.82, -0.14, -1.65]]}, {"site": "S4", "mean": -1.49, "tensor": [[-1.61, -0.35, 0.01], [-0.36, -1.59, 0.41], [-0.07, 0.3, -1.28]]}]}, "structure": {"cell": {"a": 17.012, "b": 9.281, "c": 9.454, "beta": 123.32}, "sites": [["Ag", "4e", 0, 0.0681, 0.25], ["Ag", "8f", 0.151, 0.1138, 0.7749], ["Y", "4e", 0, 0.4672, 0.25], ["P", "8f", 0.098, 0.2575, 0.0679], ["S", "8f", 0.0419, 0.3224, 0.5803], ["S", "8f", 0.1251, 0.0527, 0.0235], ["S", "8f", 0.1346, 0.2636, 0.3123], ["S", "8f", 0.1684, 0.4057, 0.0195]], "relaxed_in": "r²SCAN", "starting_structure": "a calculated one from the Materials Project"}, "ground_state": {"method": "r²SCAN", "program": "dft", "energy_above_hull_meV_per_atom": 0, "magnetic_order": "none"}, "notes_on_the_results": {"notes": ["The field's k-mesh was a little too coarse. So HSE06's response is corrected by two thirds of the change that r²SCAN shows from that mesh to a converged one, since HSE06's electronic permittivity changed by about that share in our tests. Uncorrected, the mean electronic permittivity is 5.17."]}, "run_times": {"this_property": ["HSE06 single point (28 atoms, 8 k-points): 28 s on 16 vCPUs (AMD EPYC).", "HSE06 DFPT permittivity and Born charges with their ground state (28 atoms, 8 k-points): 20 min on 32 vCPUs (AMD EPYC).", "r²SCAN DFPT permittivity and Born charges with their ground state (28 atoms, 8 k-points): 2.0 min on 16 vCPUs (AMD EPYC).", "r²SCAN DFPT permittivity and Born charges with their ground state (28 atoms, 3×3×3 k-mesh, further k-points of its own for the field's response): 2.0 min on 16 vCPUs (AMD EPYC).", "Together these used 12 vCPU-hours."]}}